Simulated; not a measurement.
{"formula": "Ca2MgO3", "space_group": "P-3m1", "property": "point defect", "of": {"defect": "Mg on Ca's site"}, "method": {"name": "HSE06 supercell at one k-point, with the atoms held where r²SCAN left them after a search in PBEsol, and corrected for its size", "program": "VASP 6.6.1, with our DFT code for the band gap and the permittivities, and pydefect 0.10.1 for the correction", "known_error": "This sort of defect wasn't checked systematically, but donors' levels deeper than 0.1 eV were 0.3 eV from measured ones on average, and anion vacancies' 0.5 eV."}, "notes": ["Charges from +2 to −2 were calculated, in a supercell of 54 atoms whose images lie 9.8 Å apart. There, at one mean-value k-point, away from Γ, VASP relaxed 15 defect structures with PBEsol, and then, with r²SCAN, the best at each charge that the defect held. A relaxation stops, often at its first step in the second functional, once it is predicted to gain under 4 meV more in the first or 8 meV in the second, and that gain is counted. One that runs out of steps may have up to 50 meV left. The size correction (after Kumagai and Oba) uses a static permittivity of 13.2 to 13.9 by axis.", "An electron that might trap itself beside it wasn't sought.", "The remaining notes are on the crystal's structure and ground state.", "The gap in r²SCAN is typically 20 to 30% too narrow, by our tests."], "caution": "Some of these results are doubtful; see the notes after them.", "structure": {"cell": {"a": 3.257, "c": 7.999}, "sites": [["Ca", "2d", "1/3", "2/3", 0.323], ["Mg", "1a", 0, 0, 0], ["O", "1b", 0, 0, 0.5], ["O", "2d", "1/3", "2/3", 0.8536]], "relaxed_in": "r²SCAN", "starting_structure": "a calculated one from the Open Quantum Materials Database"}, "values": {"stable_charges": null, "transition_levels": null}, "ground_state": {"method": "r²SCAN", "program": "our DFT code", "energy_above_hull_meV_per_atom": 80, "magnetic_order": "none"}, "notes_on_the_results": {"notes": ["VASP then ran HSE06 on two of the defect's structures and on the perfect cell, with the atoms held. Those are the states that were stable in r²SCAN or might become so, and the hybrid hasn't tested any other charge. The valence-band top is the perfect cell's highest level, moved by r²SCAN's step from its k-point to the true top, and the gap of 5.7 eV is HSE06's by our DFT code.", "Its levels in HSE06 aren't settled, since the study in r²SCAN, with self-interaction taken out, traps a hole on it, and the hybrid binds it less than that study does, and by under 0.6 eV if at all, on a structure from that study.", "Counting from the valence-band top, the study from r²SCAN's energies, in the same gap, has (+1/0) at 0.54 eV. That study's energy at a charge of +1 isn't plain r²SCAN's, whose self-interaction tends to spread a carrier. The trapped hole's energy is taken from its orbital, as calculated in the same structure without that carrier. Not all of that study's levels are settled.", "These further numbers aren't settled. By HSE06's own states, at +1 and 0, (+1/0) lies 0.06 eV above the valence-band top."]}, "run_times": {"this_property": ["Our DFT code, r²SCAN single point (6 atoms, 144 k-points): 2 s on 4 vCPUs (Intel Xeon 6975P-C).", "Our DFT code, HSE06 single point with band energies (6 atoms, 72 k-points, bands at 1 k-point): 7 s on 16 vCPUs (AMD EPYC).", "Our DFT code, r²SCAN single point with band energies (6 atoms, 243 k-points, bands at 4 k-points): 4 s on 4 vCPUs (Intel Xeon 6975P-C).", "Our DFT code, r²SCAN DFPT Γ-point phonons, permittivity and Born charges with their ground state (6 atoms, 144 k-points, further k-points of its own for the field's response): 19 s on 4 vCPUs (AMD EPYC).", "pydefect, finite-size charge corrections, 19 runs: 2 to 4 s each on 4 vCPUs, summing to 46 s.", "Its runs, timed or not, include those on the perfect crystal, and the semilocal search for the defect's structures."]}}